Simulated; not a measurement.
{"material": "Re(0001) on Mo₂N(001) (anti-anatase structure)", "family": "metal films on conducting carbides and nitrides", "design": {"metal": "Re(0001)", "substrate": "Mo2N(001)"}, "interface": "Re(0001) on Mo₂N(001) (anti-anatase structure)", "metal_structure": "hcp", "model": "A clean film on a clean face, at 0 K. It is strained to a common cell with at least six of its atoms to a layer, and never to a smaller one or a multiple of that, even where the two lattices match, so it usually meets the face at many different sites. The work of adhesion is the work to part them, or twice the metal's surface energy if that is less. The contact angle follows from it by the Young–Dupré equation.", "method": "r²SCAN+rVV10 with PAW at 450 eV, in the DFT code. The learned potential PET-MAD searched for the face's reconstruction and the film's placing, and DFT relaxed the lowest that it found, with the ceramic's lower half held and the film's outer layers rigid. There is no dipole correction. Each material's crystal and surface energy, and an insulator's band edges, were calculated once beforehand, and aren't among this design's timed runs.", "check_against_measurements": {"summary": "The work of adhesion was compared with published wetting, mostly read at second hand (Samsonov 1980, Xiao 1996, Nicholas 1998, Frage 2002, and others). Nearly all is of liquid drops, whose works were divided by 0.78, the median ratio of the liquids' measured tensions to the calculated surface energies. Only six pairs on these crystals were scored, too few for a verdict. Changes between Ag, Cu, Co and Ni on TiN were 0.89 J/m² off, against 1.68 for predicting none. The one change of substrate was 2.7 J/m² off, against a single doubtful angle for Co on ZrN, so the least change is supported only for a change of metal. On TiN and TiC, Ag, Cu, Co and Sn came out 0.5 to 1.2 J/m² too high. Pairs that reacted in the laboratory or were disputed were left out, though some are allowed here, such as Co on TiC. The angle was not scored, and the height is unchecked. Those six are all on the rock salt structure. Two that were found later, Cu on Mo₂C and Ag on Ti₂SnC, were missed by 0.1 and 0.2 J/m². The second was calculated to wet fully, so its value is just twice silver's surface energy. The other structures are unchecked, as are films of Sb, Bi and compounds.", "properties": {"work of adhesion": {"bar": "missed, with an error in a change of 1.30 J/m² where at most 0.45 was allowed, on 4 independent changes where 8 were needed", "least_change_taken_as_resolved": "1.5 J/m²"}}}, "known_limit": "The work to part is the strained film's, while the metal's surface energy is the unstrained one. The contact angle, the cap on the work of adhesion and any interface energy therefore mix the two, and may be biased where the strain changes the film's area by over 5%, as it does in this cell. The size of that bias wasn't calculated.", "work_of_adhesion_J_per_m2": 4.11, "work_to_part_J_per_m2": 4.11, "work_to_part_before_sides_relax_J_per_m2": 5.4, "work_to_part_by_PET_MAD_J_per_m2": 3.51, "given_back_as_sides_relax_J_per_m2": {"film": 0.58, "ceramic": 0.71}, "contact_angle_degrees": 74, "metal_surface_energy_J_per_m2": 3.21, "ceramic_surface_energy_mean_of_both_faces_J_per_m2": 2.3, "first_layer_above_highest_ceramic_atom_angstrom": 2.27, "first_layer_to_nearest_ceramic_atom": {"Re–Mo": {"least_angstrom": 2.56, "mean_angstrom": 2.69, "film_atoms": 15, "film_atoms_near_the_least": 15, "near_means_within_angstrom": 0.35}, "Re–N": {"least_angstrom": 2.1, "mean_angstrom": 2.95, "film_atoms": 15, "film_atoms_near_the_least": 4, "near_means_within_angstrom": 0.35}}, "in_the_top_angstrom_of_a_cell_of_the_bare_face": "1 N and 2 Mo", "area_angstrom2": 90.2, "film_principal_strains": [-0.024, -0.0608], "angle_as_laid_between_film_shortest_in_plane_bond_and_face_shortest_repeat_degrees": 12.5, "k_mesh": [3, 3, 1], "crystals": ["Mo₂N is indexed in I41/amd, with a = 4.248 Å, c = 7.903 Å, as DFT relaxed it. It started from the Crystallography Open Database's entry 1541975, which PET-MAD relaxed first."], "structure_relaxed_by_PET_MAD": {"cell_angstrom": [[4.248, 8.495, 0.0], [-8.495, 4.248, 0.0], [0.0, 0.0, 30.398]], "elements": ["Mo", "Mo", "Mo", "Mo", "Mo", "N", "N", "N", "N", "N", "Mo", "Mo", "Mo", "Mo", "Mo", "Mo", "Mo", "Mo", "Mo", "Mo", "N", "N", "N", "N", "N", "Mo", "Mo", "Mo", "Mo", "Mo", "Mo", "Mo", "Mo", "Mo", "Mo", "N", "N", "N", "N", "N", "Mo", "Mo", "Mo", "Mo", "Mo", "Mo", "Mo", "Mo", "Mo", "Mo", "N", "N", "N", "N", "N", "Mo", "Mo", "Mo", "Mo", "Mo", "Mo", "Mo", "Mo", "Mo", "Mo", "N", "N", "N", "N", "N", "Mo", "Mo", "Mo", "Mo", "Mo", "Mo", "Mo", "Mo", "Mo", "Mo", "N", "N", "N", "N", "N", "Mo", "Mo", "Mo", "Mo", "Mo", "Re", "Re", "Re", "Re", "Re", "Re", "Re", "Re", "Re", "Re", "Re", "Re", "Re", "Re", "Re", "Re", "Re", "Re", "Re", "Re", "Re", "Re", "Re", "Re", "Re", "Re", "Re", "Re", "Re", "Re", "Re", "Re", "Re", "Re", "Re", "Re", "Re", "Re", "Re", "Re", "Re", "Re", "Re", "Re", "Re", "Re", "Re", "Re", "Re", "Re", "Re", "Re", "Re", "Re", "Re", "Re", "Re", "Re", "Re", "Re"], "positions_angstrom": [[-4.236, 4.249, 5.77], [-4.236, 8.496, 5.77], [-8.483, 4.249, 5.77], [0.012, 4.249, 5.77], [0.012, 8.496, 5.77], [-4.248, 6.371, 5.5], [-4.248, 10.618, 5.5], [-0.001, 2.123, 5.5], [-0.001, 6.371, 5.5], [-0.001, 10.618, 5.5], [-2.124, 6.373, 5.861], [-2.124, 10.621, 5.861], [-6.372, 6.373, 5.861], [2.124, 6.373, 5.861], [-2.124, 2.125, 5.861], [-2.12, 4.246, 7.546], [-2.12, 8.494, 7.546], [-6.368, 4.246, 7.546], [-6.368, 8.494, 7.546], [2.127, 8.494, 7.546], [-4.248, 4.247, 7.765], [-4.248, 8.495, 7.765], [4.247, 8.495, 7.765], [-0.001, 4.247, 7.765], [-0.001, 8.495, 7.765], [-4.254, 6.371, 7.66], [-4.254, 10.619, 7.66], [-0.006, 2.124, 7.66], [-0.006, 6.371, 7.66], [-0.006, 10.619, 7.66], [-2.124, 6.372, 9.612], [-2.124, 10.619, 9.612], [-6.372, 6.372, 9.612], [2.124, 6.372, 9.612], [-2.124, 2.124, 9.612], [-2.124, 4.248, 9.722], [-2.124, 8.496, 9.722], [-6.372, 4.248, 9.722], [2.124, 4.248, 9.722], [2.124, 8.496, 9.722], [-4.248, 4.248, 9.832], [-4.248, 8.496, 9.832], [0.0, 0.0, 9.832], [0.0, 4.248, 9.832], [0.0, 8.496, 9.832], [-4.237, 6.395, 11.484], [-4.242, 10.627, 11.485], [-0.004, 2.134, 11.503], [-0.011, 6.341, 11.501], [-4.249, 2.119, 11.479], [-2.13, 6.365, 11.724], [-2.123, 10.606, 11.718], [-6.365, 6.369, 11.692], [2.112, 6.359, 11.69], [-2.138, 2.12, 11.711], [-2.093, 4.254, 11.8], [-2.133, 8.484, 11.795], [-6.381, 4.239, 11.797], [2.1, 4.243, 11.829], [2.135, 8.489, 11.8], [-4.274, 4.237, 13.794], [-4.249, 8.494, 13.732], [4.243, 8.49, 13.36], [-0.008, 4.246, 13.644], [-0.0, 8.508, 13.789], [-4.23, 6.348, 13.545], [-4.238, 10.598, 13.547], [-0.011, 2.118, 13.575], [-0.025, 6.394, 13.568], [-4.254, 2.125, 13.544], [-2.127, 6.384, 13.892], [-2.104, 10.541, 13.854], [-6.378, 6.4, 13.812], [2.13, 6.317, 13.809], [-2.132, 2.179, 13.842], [-2.086, 4.331, 15.689], [-2.146, 8.376, 15.707], [-6.477, 4.228, 15.614], [-6.393, 8.486, 15.762], [2.207, 8.504, 15.636], [-4.26, 4.248, 15.889], [-4.247, 8.501, 15.804], [-8.507, 4.239, 15.381], [-0.008, 4.217, 15.746], [0.009, 8.496, 15.878], [-4.385, 6.364, 15.663], [-4.249, 10.677, 15.67], [-0.011, 2.046, 15.718], [0.138, 6.374, 15.69], [0.093, 10.622, 15.682], [-2.595, 11.163, 17.933], [-3.401, 13.699, 18.132], [-5.978, 14.319, 17.888], [-8.552, 14.84, 18.374], [-1.722, 15.63, 18.096], [-4.245, 16.335, 17.819], [-6.82, 16.789, 18.318], [-0.823, 13.126, 17.801], [-0.062, 17.658, 17.789], [-2.586, 18.33, 18.112], [-5.214, 18.845, 18.127], [0.838, 15.117, 18.182], [-0.907, 20.264, 18.125], [-3.495, 20.821, 17.819], [-6.021, 21.412, 18.351], [-1.204, 11.704, 20.392], [-2.02, 14.224, 20.383], [-4.578, 14.803, 20.269], [-7.094, 15.345, 20.481], [-0.329, 16.229, 20.322], [-2.886, 16.765, 20.292], [-5.391, 17.347, 20.403], [-7.998, 17.9, 20.403], [1.338, 18.215, 20.396], [-1.178, 18.746, 20.358], [-3.718, 19.348, 20.328], [-6.274, 19.866, 20.471], [-3.732, 12.241, 20.348], [-6.289, 12.827, 20.287], [-4.562, 21.849, 20.482], [-2.608, 11.198, 22.673], [-3.457, 13.746, 22.673], [-6.006, 14.313, 22.673], [-8.554, 14.879, 22.673], [-1.758, 15.729, 22.673], [-4.307, 16.295, 22.673], [-6.855, 16.862, 22.673], [-0.908, 13.18, 22.673], [-0.059, 17.711, 22.673], [-2.608, 18.278, 22.673], [-5.156, 18.844, 22.673], [0.791, 15.162, 22.673], [-0.908, 20.26, 22.673], [-3.457, 20.826, 22.673], [-6.006, 21.392, 22.673], [-1.192, 11.67, 24.898], [-2.041, 14.218, 24.898], [-4.59, 14.785, 24.898], [-7.139, 15.351, 24.898], [-0.342, 16.201, 24.898], [-2.891, 16.767, 24.898], [-5.44, 17.334, 24.898], [-7.988, 17.9, 24.898], [1.357, 18.183, 24.898], [-1.192, 18.749, 24.898], [-3.74, 19.316, 24.898], [-6.289, 19.882, 24.898], [-3.74, 12.236, 24.898], [-6.289, 12.803, 24.898], [-4.59, 21.864, 24.898]]}, "structure_relaxed_by_DFT": {"cell_angstrom": [[4.248, 8.495, 0.0], [-8.495, 4.248, 0.0], [0.0, 0.0, 30.398]], "elements": ["Mo", "Mo", "Mo", "Mo", "Mo", "N", "N", "N", "N", "N", "Mo", "Mo", "Mo", "Mo", "Mo", "Mo", "Mo", "Mo", "Mo", "Mo", "N", "N", "N", "N", "N", "Mo", "Mo", "Mo", "Mo", "Mo", "Mo", "Mo", "Mo", "Mo", "Mo", "N", "N", "N", "N", "N", "Mo", "Mo", "Mo", "Mo", "Mo", "Mo", "Mo", "Mo", "Mo", "Mo", "N", "N", "N", "N", "N", "Mo", "Mo", "Mo", "Mo", "Mo", "Mo", "Mo", "Mo", "Mo", "Mo", "N", "N", "N", "N", "N", "Mo", "Mo", "Mo", "Mo", "Mo", "Mo", "Mo", "Mo", "Mo", "Mo", "N", "N", "N", "N", "N", "Mo", "Mo", "Mo", "Mo", "Mo", "Re", "Re", "Re", "Re", "Re", "Re", "Re", "Re", "Re", "Re", "Re", "Re", "Re", "Re", "Re", "Re", "Re", "Re", "Re", "Re", "Re", "Re", "Re", "Re", "Re", "Re", "Re", "Re", "Re", "Re", "Re", "Re", "Re", "Re", "Re", "Re", "Re", "Re", "Re", "Re", "Re", "Re", "Re", "Re", "Re", "Re", "Re", "Re", "Re", "Re", "Re", "Re", "Re", "Re", "Re", "Re", "Re", "Re", "Re", "Re"], "positions_angstrom": [[-4.236, 4.249, 5.77], [-4.236, 8.496, 5.77], [-8.483, 4.249, 5.77], [0.012, 4.249, 5.77], [0.012, 8.496, 5.77], [-4.248, 6.371, 5.5], [-4.248, 10.618, 5.5], [-0.001, 2.123, 5.5], [-0.001, 6.371, 5.5], [-0.001, 10.618, 5.5], [-2.124, 6.373, 5.861], [-2.124, 10.621, 5.861], [-6.372, 6.373, 5.861], [2.124, 6.373, 5.861], [-2.124, 2.125, 5.861], [-2.12, 4.246, 7.546], [-2.12, 8.494, 7.546], [-6.368, 4.246, 7.546], [-6.368, 8.494, 7.546], [2.127, 8.494, 7.546], [-4.248, 4.247, 7.765], [-4.248, 8.495, 7.765], [4.247, 8.495, 7.765], [-0.001, 4.247, 7.765], [-0.001, 8.495, 7.765], [-4.254, 6.371, 7.66], [-4.254, 10.619, 7.66], [-0.006, 2.124, 7.66], [-0.006, 6.371, 7.66], [-0.006, 10.619, 7.66], [-2.124, 6.372, 9.612], [-2.124, 10.619, 9.612], [-6.372, 6.372, 9.612], [2.124, 6.372, 9.612], [-2.124, 2.124, 9.612], [-2.124, 4.248, 9.722], [-2.124, 8.496, 9.722], [-6.372, 4.248, 9.722], [2.124, 4.248, 9.722], [2.124, 8.496, 9.722], [-4.248, 4.248, 9.832], [-4.248, 8.496, 9.832], [0.0, 0.0, 9.832], [0.0, 4.248, 9.832], [0.0, 8.496, 9.832], [-4.239, 6.388, 11.509], [-4.241, 10.597, 11.504], [-0.007, 2.155, 11.513], [-0.013, 6.354, 11.508], [-4.251, 2.107, 11.493], [-2.124, 6.381, 11.725], [-2.111, 10.625, 11.732], [-6.361, 6.385, 11.701], [2.114, 6.383, 11.696], [-2.139, 2.145, 11.729], [-2.107, 4.26, 11.811], [-2.144, 8.509, 11.802], [-6.385, 4.256, 11.792], [2.115, 4.26, 11.811], [2.119, 8.517, 11.792], [-4.27, 4.253, 13.673], [-4.243, 8.519, 13.586], [4.236, 8.506, 13.34], [0.003, 4.253, 13.58], [0.014, 8.495, 13.684], [-4.237, 6.378, 13.576], [-4.242, 10.629, 13.58], [-0.013, 2.14, 13.601], [-0.017, 6.388, 13.579], [-4.252, 2.123, 13.553], [-2.13, 6.41, 13.877], [-2.093, 10.604, 13.869], [-6.394, 6.423, 13.814], [2.129, 6.364, 13.804], [-2.141, 2.192, 13.865], [-2.072, 4.448, 15.72], [-2.134, 8.403, 15.703], [-6.499, 4.266, 15.578], [-6.396, 8.504, 15.747], [2.218, 8.499, 15.641], [-4.23, 4.316, 15.76], [-4.243, 8.548, 15.672], [-8.506, 4.269, 15.337], [-0.003, 4.215, 15.684], [0.008, 8.523, 15.773], [-4.398, 6.42, 15.691], [-4.259, 10.732, 15.697], [-0.011, 2.047, 15.754], [0.114, 6.376, 15.696], [0.069, 10.738, 15.708], [-2.592, 11.162, 17.898], [-3.353, 13.652, 18.143], [-5.943, 14.267, 17.956], [-8.564, 14.802, 18.313], [-1.711, 15.623, 18.144], [-4.233, 16.323, 17.826], [-6.813, 16.712, 18.304], [-0.778, 13.099, 17.684], [-0.07, 17.639, 17.705], [-2.591, 18.32, 18.14], [-5.221, 18.828, 18.126], [0.856, 15.062, 18.163], [-0.912, 20.245, 18.146], [-3.524, 20.816, 17.759], [-6.061, 21.398, 18.348], [-1.163, 11.675, 20.32], [-1.972, 14.196, 20.365], [-4.539, 14.771, 20.23], [-7.067, 15.3, 20.473], [-0.288, 16.215, 20.29], [-2.857, 16.74, 20.3], [-5.369, 17.309, 20.356], [-7.965, 17.863, 20.352], [1.364, 18.191, 20.363], [-1.144, 18.71, 20.334], [-3.697, 19.309, 20.304], [-6.244, 19.838, 20.449], [-3.7, 12.216, 20.336], [-6.26, 12.788, 20.275], [-4.53, 21.815, 20.428], [-2.585, 11.167, 22.677], [-3.434, 13.715, 22.677], [-5.983, 14.282, 22.677], [-8.531, 14.848, 22.677], [-1.735, 15.698, 22.677], [-4.284, 16.264, 22.677], [-6.832, 16.83, 22.677], [-0.886, 13.149, 22.677], [-0.036, 17.68, 22.677], [-2.585, 18.246, 22.677], [-5.133, 18.812, 22.677], [0.814, 15.131, 22.677], [-0.886, 20.228, 22.677], [-3.434, 20.795, 22.677], [-5.983, 21.361, 22.677], [-1.169, 11.639, 24.902], [-2.018, 14.187, 24.902], [-4.567, 14.754, 24.902], [-7.116, 15.32, 24.902], [-0.319, 16.17, 24.902], [-2.868, 16.736, 24.902], [-5.416, 17.302, 24.902], [-7.965, 17.869, 24.902], [1.38, 18.152, 24.902], [-1.169, 18.718, 24.902], [-3.717, 19.284, 24.902], [-6.266, 19.851, 24.902], [-3.717, 12.205, 24.902], [-6.266, 12.771, 24.902], [-4.567, 21.833, 24.902]]}, "run_times": ["search of a film's placings with PET-MAD (150 atoms): 178 s on 16 vCPUs (AMD EPYC).", "r²SCAN+rVV10 relaxation of a slab, 5 runs (60 to 150 atoms): 67 to 1,061 s each on 16 vCPUs (AMD EPYC, Intel Xeon)."]}